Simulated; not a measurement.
{"formula": "Hf4InGaP2", "space_group": "P-6m2", "property": "plasma frequency and Fermi velocity", "method": {"name": "r²SCAN", "program": "The DFT code and BoltzTraP2 26.3.1", "known_error": "In our tests on 28 metals, its plasma frequencies missed the measured ones by 13% in the median and were mostly too high, most of all in the magnets Fe and FeSn, at 1.7 and 2.6 times the measured."}, "notes": ["BoltzTraP2 interpolated the bands from 665 irreducible k-points. The sums over the Fermi surface are at 300 K, without spin–orbit coupling. The plasma frequency is Drude's, unscreened. All electrons are taken to have one mean free path λ, which isn't calculated. Correlations that make electrons heavier are left out."], "values": {"plasma_frequency_eV": 3.04, "rms_fermi_velocity_1e5_m_per_s": 4.61, "resistivity_times_mean_free_path_1e-16_ohm_m2": 26.2, "lowest_plasma_frequency_eV": 2.55, "highest_plasma_frequency_eV": 3.25, "resistivity_times_mean_free_path_along_best_axis_1e-16_ohm_m2": 23.3, "resistivity_times_mean_free_path_along_worst_axis_1e-16_ohm_m2": 34.6}, "structure": {"cell": {"a": 3.549, "c": 14.499}, "sites": [["Hf", "2g", 0, 0, 0.3626], ["Hf", "2h", "1/3", "2/3", 0.1589], ["In", "1a", 0, 0, 0], ["Ga", "1d", "1/3", "2/3", 0.5], ["P", "2i", "2/3", "1/3", 0.2602]], "relaxed_in": "r²SCAN", "starting_structure": "a calculated one from the Open Quantum Materials Database"}, "ground_state": {"method": "r²SCAN", "program": "dft", "energy_above_hull_meV_per_atom": 70, "magnetic_order": "none"}, "notes_on_the_results": {"notes": ["The plasma frequency is 3.25 eV in the ab plane and 2.55 along c, with a root mean square of 3.04. On their own k-mesh, these sums have 0.33 states per eV and atom at the Fermi level.", "The resistivity times λ is 23.3 × 10⁻¹⁶ Ω m² in the ab plane and 34.6 along c, with a harmonic mean of 26.2."]}, "run_times": {"this_property": ["r²SCAN single point with band energies, 2 runs (8 atoms, 363 k-points): 19 s (bands at 63 k-points) and 27 s (bands at 120 k-points) on 4 vCPUs (AMD EPYC).", "r²SCAN single point with band energies, 5 runs (8 atoms, 363 k-points): from 21 s (bands at 280 k-points) to 26 s (bands at 320 k-points) on 16 vCPUs (AMD EPYC), summing to 2.0 min.", "BoltzTraP2, band interpolation and Boltzmann transport, 4 runs (8 atoms, 6 bands): from 4 s (120 irreducible k-points) to 9 s (665 irreducible k-points) on 4 vCPUs (AMD EPYC), summing to 23 s.", "Together these used 36 vCPU-minutes."]}}